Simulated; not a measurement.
{"material": "amorphous SiO₂/largely crystalline HfO₂ with an oxide layer of 75% Rb and 25% Ti", "family": "dipole layers between amorphous silica and largely crystalline hafnia", "design": {"dopant": "Ti", "codopant": "Rb", "share": 75}, "added_cations_1e14_per_cm2": {"Rb": 5.44, "Ti": 1.81}, "method": "Learned potentials made this structure. NEP89 quenched the two films, and PET-MAD relaxed them, and then, with every mass set to 25 u, melted the middle of the stack at 5000 K, held it at 3200 K for 4.5 ps, cooled it to 1400 K in 9 ps and then to 100 K, and relaxed it. r²SCAN at 500 eV (PAW, Γ point, dipole correction) then relaxed it for up to 12 steps, towards 0.12 eV/Å. Atoms tagged 0 stayed where the potentials put them, and those tagged 2 moved as one body. The undoped stacks' and crystalline oxides' values were calculated beforehand in the DFT code, with the same PAW files. A threshold shift is the vacuum step of a blank, which is the same stack with a layer of HfO₂, less this stack's.", "check_against_measurements": "This method missed its check: for six elements, differences between mean shifts were 0.32 V off, where 0.25 was allowed and predicting no change gives 0.44. That supports a large change's direction, and not its size. The other quantities are unchecked. No measured shift was compared for Rb. Measured with Ti alone, in other stacks: about +0.25 V for 1 nm of its oxide (Maeng et al., Applied Physics Letters 96, 082905, 2010).", "limits": "There is no silicon channel, gate metal or fixed charge, and the layer was put at the interface by hand. The potentials have no explicit long-range electrostatics. PET-MAD's energies favour large dipoles more than r²SCAN's do, so it probably exaggerates differences between layers. The slab's free faces can set its gap. The melt's height is fixed by an assumed volume for each oxide, which the added thickness mostly repeats.", "note": "This is one small glass. Its step scatters from glass to glass by 0.6 to 1.2 V, depending on the layer, so only the mean of many is a prediction. A state's shares are as the DFT code divides it among the atoms, and another division would give other shares.", "zero_of_the_shifts": "The blank only adds HfO₂ to HfO₂, which should shift nothing, yet its vacuum step lies 0.26 ± 0.05 V from that of the stack with no layer, for an unknown cause. So the zero of these shifts is unsure by about that much, and those from the blank were mostly more negative than the measured ones.", "threshold_shift_of_all_cells_V": {"mean": -1.564, "standard_error": 0.106, "cells": 126, "mean_from_the_stack_with_no_layer": -1.302}, "r2SCAN": {"vacuum_step_hafnia_less_silica_eV": -0.392, "slab_gap_eV": 3.941, "highest_filled_state_shares": {"O": 0.93, "Si": 0.04, "Hf": 0.0, "Ti": 0.03, "Rb": 0.01}, "lowest_empty_state_shares": {"O": 0.21, "Si": 0.0, "Hf": 0.03, "Ti": 0.74, "Rb": 0.01}, "threshold_shift_V": -1.023, "largest_force_left_eV_per_angstrom": 0.116, "dopants": {"Rb": {"effective_coordination_number": 5.29, "oxygen_bond_angstrom": 2.954, "share_of_its_oxygens_on_Si": 0.41, "share_of_its_oxygens_on_Hf": 0.55}, "Ti": {"effective_coordination_number": 4.02, "oxygen_bond_angstrom": 1.843, "share_of_its_oxygens_on_Si": 0.12, "share_of_its_oxygens_on_Hf": 0.62}}, "Si_O_Si_bridges": 46, "oxygens_on_one_Si": 4, "O_O_bonds": 0}, "structure_from_the_learned_potentials": {"cell_angstrom": [10.5, 10.5, 29.0], "elements": "O O O O O Si Si O Si Si Si O Si Si O O O Si O Si Si O O Si Si Si O O O O O Si O O O O O O O O Si O O O Si O O O O O O O O Si O O O Si Si O Si Si Si O Si O Si O O O O O Hf O O O Hf O Hf O O O O O O O Hf O O O Hf Hf O O O O Hf O O O O O O Hf Hf O Hf O Hf O O Hf O O Hf Hf O O Hf O Hf O Hf O Hf O Hf O O Hf O Hf O O Hf O O O O O O O Hf Hf Ti Rb O Ti O O Rb Rb Rb O Rb O O O Rb", "tags": "101011000000111100101101001100010011001110100001010111001011010010110110211222221212112212212221212111111112222111222112211211122212121221211211111111111111111", "positions_angstrom": [[0.474, 7.559, 13.955], [6.463, 9.793, 5.069], [0.344, 5.466, 12.203], [7.145, 3.904, 5.45], [8.424, 6.333, 11.974], [9.406, 0.805, 8.869], [5.062, 9.721, 5.907], [4.737, 3.018, 5.993], [2.286, 0.317, 5.987], [1.471, 7.931, 7.256], [6.609, 5.971, 8.342], [3.157, 4.156, 7.723], [3.17, 6.218, 11.052], [1.27, 6.281, 13.342], [1.322, 8.203, 8.821], [6.385, 4.717, 12.106], [5.326, 6.929, 7.968], [5.747, 4.28, 6.185], [3.905, 4.921, 11.678], [3.699, 2.698, 7.183], [0.597, 8.828, 10.103], [6.826, 5.935, 9.897], [3.79, 0.089, 5.351], [6.927, 6.094, 11.49], [8.681, 3.822, 6.018], [6.807, 9.943, 8.336], [10.082, 10.08, 9.71], [4.145, 7.263, 10.283], [4.597, 8.189, 5.797], [6.177, 4.528, 7.736], [0.676, 4.201, 8.362], [3.881, 2.072, 9.892], [8.748, 3.639, 7.638], [8.982, 10.395, 5.13], [2.448, 6.895, 12.316], [10.195, 7.578, 10.653], [1.889, 9.407, 6.698], [8.011, 6.479, 7.622], [9.727, 2.253, 9.582], [7.762, 0.618, 8.951], [2.153, 4.3, 8.987], [4.516, 2.015, 8.402], [5.035, 2.69, 10.85], [9.978, 0.842, 7.346], [9.97, 1.032, 5.73], [5.452, 10.163, 7.446], [8.366, 7.775, 5.307], [2.547, 3.044, 9.95], [2.732, 6.909, 7.004], [1.715, 9.338, 11.126], [0.962, 0.732, 5.123], [4.856, 3.095, 13.421], [3.342, 0.623, 10.244], [3.006, 10.258, 11.602], [9.45, 2.54, 5.371], [2.49, 1.681, 6.86], [6.165, 7.492, 11.84], [7.912, 9.303, 5.648], [5.232, 8.357, 10.786], [6.236, 9.083, 9.67], [9.066, 6.73, 6.362], [9.795, 6.077, 11.156], [4.341, 6.862, 6.658], [4.889, 5.607, 5.753], [5.028, 3.818, 12.01], [9.337, 5.275, 5.68], [9.731, 3.765, 8.926], [4.428, 9.393, 11.702], [0.046, 7.358, 6.692], [2.216, 5.651, 9.859], [9.438, 4.912, 10.044], [7.828, 9.237, 7.282], [9.603, 9.391, 22.391], [1.404, 8.299, 18.805], [4.455, 4.222, 18.432], [0.216, 0.641, 22.111], [6.934, 7.64, 23.482], [5.783, 2.39, 23.921], [4.343, 2.389, 22.402], [2.975, 9.382, 23.864], [9.143, 9.394, 20.217], [0.531, 5.891, 23.927], [7.397, 3.929, 14.769], [5.783, 5.894, 23.921], [7.891, 1.828, 16.109], [1.906, 2.676, 19.2], [6.935, 4.141, 23.487], [2.974, 5.885, 23.875], [4.22, 2.346, 20.289], [0.216, 4.139, 22.114], [9.6, 2.391, 22.394], [2.809, 7.471, 19.756], [2.938, 0.639, 21.916], [5.463, 4.139, 22.105], [2.974, 2.381, 23.88], [4.158, 7.606, 18.169], [9.602, 5.891, 22.39], [7.104, 3.023, 18.731], [0.531, 2.388, 23.931], [1.888, 5.721, 19.338], [9.312, 2.356, 20.241], [3.883, 0.664, 18.172], [5.461, 2.669, 16.452], [5.238, 2.271, 18.469], [7.524, 3.856, 16.758], [6.631, 0.417, 14.376], [10.448, 9.37, 18.019], [5.464, 7.637, 22.096], [4.346, 5.887, 22.401], [2.941, 7.627, 21.915], [8.222, 2.394, 23.859], [8.367, 7.457, 19.721], [6.32, 0.55, 19.325], [4.284, 5.942, 20.333], [1.683, 7.636, 23.5], [1.681, 4.136, 23.507], [8.191, 4.141, 21.902], [8.639, 9.186, 15.317], [5.546, 6.087, 18.631], [8.191, 0.645, 21.902], [6.932, 0.641, 23.484], [9.602, 5.88, 20.301], [2.574, 0.849, 19.745], [8.222, 9.391, 23.852], [2.969, 4.192, 19.814], [0.83, 0.321, 19.116], [8.289, 0.685, 19.674], [2.938, 4.128, 21.923], [0.532, 9.388, 23.928], [4.348, 9.387, 22.393], [8.765, 0.143, 17.831], [1.683, 0.637, 23.502], [6.408, 5.495, 16.977], [0.219, 7.641, 22.106], [8.628, 4.205, 19.681], [5.783, 9.391, 23.914], [8.223, 5.894, 23.854], [3.855, 9.409, 20.207], [8.193, 7.638, 21.899], [6.505, 8.035, 19.158], [7.181, 5.65, 19.683], [5.461, 0.641, 22.1], [6.259, 2.334, 14.664], [5.208, 9.452, 18.556], [10.378, 9.224, 14.653], [0.647, 6.068, 16.84], [0.786, 9.655, 16.229], [7.553, 10.475, 15.993], [10.328, 0.012, 13.56], [6.047, 9.811, 16.793], [4.452, 5.512, 14.963], [3.614, 10.049, 15.196], [0.942, 2.556, 12.754], [9.195, 4.293, 17.747], [0.371, 2.144, 16.865], [2.776, 0.573, 12.902], [1.792, 5.251, 14.409], [9.274, 7.73, 18.043], [8.012, 9.766, 12.228]]}, "structure_after_r2SCAN": {"cell_angstrom": [10.5, 10.5, 29.0], "elements": "O O O O O Si Si O Si Si Si O Si Si O O O Si O Si Si O O Si Si Si O O O O O Si O O O O O O O O Si O O O Si O O O O O O O O Si O O O Si Si O Si Si Si O Si O Si O O O O O Hf O O O Hf O Hf O O O O O O O Hf O O O Hf Hf O O O O Hf O O O O O O Hf Hf O Hf O Hf O O Hf O O Hf Hf O O Hf O Hf O Hf O Hf O Hf O O Hf O Hf O O Hf O O O O O O O Hf Hf Ti Rb O Ti O O Rb Rb Rb O Rb O O O Rb", "tags": "101011000000111100101101001100010011001110100001010111001011010010110110211222221212112212212221212111111112222111222112211211122212121221211211111111111111111", "positions_angstrom": [[0.502, 7.711, 13.9], [6.463, 9.793, 5.069], [0.37, 5.538, 12.252], [7.145, 3.904, 5.45], [8.43, 6.323, 11.984], [9.398, 0.811, 8.866], [5.062, 9.721, 5.907], [4.737, 3.018, 5.993], [2.286, 0.317, 5.987], [1.471, 7.931, 7.256], [6.609, 5.971, 8.342], [3.157, 4.156, 7.723], [3.173, 6.232, 11.044], [1.308, 6.415, 13.348], [1.32, 8.208, 8.819], [6.373, 4.735, 12.119], [5.326, 6.929, 7.968], [5.747, 4.28, 6.185], [3.884, 4.938, 11.707], [3.699, 2.698, 7.183], [0.589, 8.839, 10.099], [6.842, 5.922, 9.894], [3.79, 0.089, 5.351], [6.936, 6.096, 11.489], [8.681, 3.822, 6.018], [6.807, 9.943, 8.336], [10.063, 10.074, 9.69], [4.173, 7.242, 10.26], [4.597, 8.189, 5.797], [6.177, 4.528, 7.736], [0.676, 4.201, 8.362], [3.885, 2.082, 9.9], [8.748, 3.639, 7.638], [8.982, 10.395, 5.13], [2.458, 6.98, 12.267], [10.187, 7.591, 10.652], [1.889, 9.407, 6.698], [8.011, 6.479, 7.622], [9.721, 2.256, 9.575], [7.752, 0.636, 8.924], [2.153, 4.298, 8.988], [4.516, 2.015, 8.402], [5.022, 2.72, 10.866], [9.978, 0.842, 7.346], [9.97, 1.032, 5.73], [5.452, 10.163, 7.446], [8.366, 7.775, 5.307], [2.543, 3.041, 9.944], [2.732, 6.909, 7.004], [1.696, 9.384, 11.113], [0.962, 0.732, 5.123], [4.84, 3.123, 13.459], [3.364, 0.631, 10.26], [3.01, 10.26, 11.611], [9.45, 2.54, 5.371], [2.49, 1.681, 6.86], [6.178, 7.498, 11.827], [7.912, 9.303, 5.648], [5.238, 8.353, 10.773], [6.247, 9.08, 9.661], [9.066, 6.73, 6.362], [9.813, 6.091, 11.181], [4.341, 6.862, 6.658], [4.889, 5.607, 5.753], [5.014, 3.836, 12.048], [9.337, 5.275, 5.68], [9.731, 3.769, 8.934], [4.418, 9.374, 11.685], [0.046, 7.358, 6.692], [2.224, 5.65, 9.853], [9.467, 4.913, 10.069], [7.828, 9.237, 7.282], [9.59, 9.356, 22.488], [1.478, 8.241, 18.745], [4.463, 4.186, 18.544], [0.203, 0.606, 22.209], [6.922, 7.605, 23.58], [5.77, 2.355, 24.019], [4.331, 2.354, 22.499], [2.962, 9.347, 23.961], [9.153, 9.36, 20.302], [0.518, 5.856, 24.025], [7.329, 3.937, 14.851], [5.771, 5.859, 24.019], [7.855, 1.829, 16.179], [1.932, 2.625, 19.288], [6.922, 4.106, 23.585], [2.961, 5.85, 23.973], [4.23, 2.306, 20.386], [0.204, 4.104, 22.212], [9.588, 2.356, 22.491], [2.805, 7.438, 19.834], [2.925, 0.604, 22.014], [5.451, 4.104, 22.203], [2.962, 2.346, 23.978], [4.168, 7.574, 18.257], [9.589, 5.856, 22.488], [7.1, 2.998, 18.793], [0.519, 2.353, 24.028], [1.88, 5.686, 19.464], [9.3, 2.322, 20.331], [3.902, 0.621, 18.255], [5.408, 2.635, 16.539], [5.237, 2.243, 18.56], [7.513, 3.865, 16.845], [6.577, 0.414, 14.477], [10.465, 9.342, 18.119], [5.452, 7.602, 22.193], [4.333, 5.852, 22.498], [2.928, 7.592, 22.013], [8.209, 2.359, 23.957], [8.368, 7.424, 19.82], [6.329, 0.513, 19.415], [4.279, 5.92, 20.424], [1.67, 7.601, 23.598], [1.669, 4.101, 23.604], [8.178, 4.106, 22.0], [8.633, 9.223, 15.322], [5.541, 6.059, 18.734], [8.178, 0.61, 22.0], [6.919, 0.606, 23.582], [9.591, 5.842, 20.395], [2.609, 0.797, 19.848], [8.21, 9.356, 23.949], [2.967, 4.153, 19.914], [0.859, 0.251, 19.254], [8.289, 0.65, 19.773], [2.926, 4.093, 22.02], [0.52, 9.353, 24.026], [4.335, 9.352, 22.491], [8.776, 0.137, 17.915], [1.671, 0.602, 23.6], [6.387, 5.489, 17.06], [0.206, 7.606, 22.204], [8.618, 4.175, 19.775], [5.771, 9.356, 24.012], [8.21, 5.859, 23.952], [3.848, 9.379, 20.294], [8.18, 7.603, 21.997], [6.51, 7.998, 19.254], [7.177, 5.616, 19.773], [5.449, 0.606, 22.197], [6.207, 2.333, 14.767], [5.222, 9.411, 18.654], [10.382, 9.33, 14.708], [0.678, 6.06, 16.934], [0.755, 9.696, 16.306], [7.544, 10.473, 16.086], [10.336, 0.183, 13.687], [6.06, 9.747, 16.879], [4.635, 5.734, 14.914], [3.611, 10.018, 15.287], [1.136, 2.675, 12.97], [9.185, 4.288, 17.833], [0.362, 2.117, 17.028], [2.814, 0.554, 12.931], [1.894, 5.446, 14.437], [9.286, 7.712, 18.145], [7.99, 9.812, 12.373]]}, "run_times": ["melt and quench of 2 cells with the learned potential PET-MAD, 64 runs (159 atoms): 2,963 to 5,869 s each on 4 vCPUs (AMD EPYC, Intel Xeon).", "r²SCAN relaxation, 126 runs (159 atoms): 98 to 1,283 s each on 16 vCPUs (AMD EPYC, Intel Xeon).", "HSE06 single point, 4 runs (159 atoms): 597 to 708 s each on 16 vCPUs (AMD EPYC)."]}